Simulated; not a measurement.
{"formula": "Ni5Pt6Ga", "space_group": "Cmmm", "property": "relaxed structure and formation energy", "method": {"name": "r²SCAN", "program": "our DFT code", "known_error": "On magnetic metals in our tests, it missed measured formation enthalpies by 0.08 eV per atom and volumes by 2% on average. Its competing phases and elements may have used any of our builds. Put on one zero, their energies agreed within 0.13 meV per atom in nine of ten, but about one magnetic run in fifty ended in another state."}, "notes": ["A learned potential took the relaxation's first steps, and DFT finished it. No distortion of lower symmetry was looked for, except any that an order of spins or orbitals brings, so the crystal may be unstable against one.", "The values with spin–orbit coupling rest on a further run, with no atom moved and the spins started along c. All the others leave it out. In our tests on six compounds, our DFT code and VASP differed by 0.01 eV per atom on average in the coupling's effect on the formation energy.", "The hull is built from a list of measured and predicted phases of these elements, in the same method. Most of those were relaxed by a learned potential and then loosely by DFT, which in a few left the potential's cell as it was.", "In our tests the cohesive energies of 22 transition metals missed by 0.4 eV per atom on average, and a compound carries its elements' errors in proportion.", "The states at the Fermi level are averaged over about 0.1 eV.", "A label such as Ni1 counts that element's sites, in the structure's order.", "The formation energy is relative to ferromagnetic fcc Ni, fcc Pt and α-Ga.", "Our list of phases has no other structure of this formula, so none was compared.", "r²SCAN can give a metal moments that are too large, or that the real one lacks, and can choose the wrong order."], "values": {"formation_energy_eV_per_atom": -0.239, "energy_above_hull_meV_per_atom": 5, "cohesive_energy_eV_per_atom": 5.25, "band_gap_eV": 0.0, "states_at_fermi_level_per_eV_per_atom": 0.85, "unenhanced_sommerfeld_coefficient_mJ_per_K2_per_mol_of_atoms": 2.01, "density_g_per_cm3": 15.91, "volume_Å3_per_atom": 13.34, "magnetic_order": "ferromagnetic", "kind_of_order_is_decided_in_this_method": true, "net_moment_μB_per_formula_unit": 6.17, "formation_energy_with_spin_orbit_eV_per_atom": -0.225, "band_gap_with_spin_orbit_eV": 0.0, "states_at_fermi_level_with_spin_orbit_per_eV_per_atom": 0.87, "dimensions_of_bonding": 3, "is_polar": false, "nearest_neighbours_Å": {"Ni–Pt": 2.61, "Pt–Ga": 2.64}, "neighbours": {"Ni1": "8 Pt (4 at 2.61 and 4 at 2.63 Å) and 4 Ni at 2.74 Å [cuboctahedron]", "Ni2": "8 Pt (2 at 2.61, 2 at 2.62 and 4 at 2.63 Å) and 4 Ni (2 at 2.73 and 2 at 2.74 Å) [cuboctahedron]", "Ni3": "8 Pt (2 at 2.61, 4 at 2.64 and 2 at 2.67 Å), 2 Ni at 2.70 Å and 2 Ga at 2.76 Å [cuboctahedron]", "Pt1": "6 Ni (4 at 2.61 and 2 at 2.67 Å), 2 Ga at 2.65 Å and 4 Pt at 2.74 Å [cuboctahedron]", "Pt2": "7 Ni at 2.61 to 2.64 Å, 1 Ga at 2.64 Å and 4 Pt (2 at 2.72 and 2 at 2.74 Å) [cuboctahedron]", "Ga": "8 Pt (4 at 2.64 and 4 at 2.65 Å) and 4 Ni at 2.76 Å [cuboctahedron]"}, "shortest_distances_of_other_pairs_Å": {"Ga–Ga": 3.87}, "lowest_mixture_of_other_formulas": [{"formula": "NiPt", "space_group": "P4/mmm", "share_of_atoms": 0.667, "formation_energy_eV_per_atom": -0.132, "structure_is_from": "the Materials Project"}, {"formula": "Pt2NiGa", "space_group": "P4/mmm", "share_of_atoms": 0.333, "formation_energy_eV_per_atom": -0.468, "structure_is_from": "OQMD"}], "energy_above_that_mixture_meV_per_atom": 5}, "structure": {"cell": {"a": 3.875, "b": 11.594, "c": 7.129}, "sites": [["Ni", "2a", 0, 0, 0], ["Ni", "4i", 0, 0.3331, 0], ["Ni", "4j", 0, 0.331, 0.5], ["Pt", "4l", 0, 0.5, 0.2463], ["Pt", "8n", 0, 0.1675, 0.2492], ["Ga", "2d", 0, 0, 0.5]], "relaxed_in": "r²SCAN", "before_relaxation": {"source": "a calculated one from the Alexandria database", "space_group": "Cmmm", "cell": {"a": 3.895, "b": 11.667, "c": 7.229}, "sites": [["Ni", "2a", 0, 0, 0], ["Ni", "4i", 0, 0.3352, 0], ["Ni", "4j", 0, 0.3303, 0.5], ["Pt", "4l", 0, 0.5, 0.2489], ["Pt", "8n", 0, 0.1677, 0.2485], ["Ga", "2d", 0, 0, 0.5]]}}, "notes_on_the_results": {"notes": ["The relaxed crystal is itself among the listed phases, one from Alexandria."]}, "run_times": {"relaxation_and_ground_state": ["The learned potential PET-OMat, first guess at the structure, which DFT may not use (12 atoms): 8 s on 4 vCPUs (Intel Xeon).", "Our DFT code, r²SCAN single point, 2 runs (12 atoms): 8 s (300 k-points, light settings) and 11 s (72 k-points, spin-polarised) on 4 vCPUs (AMD EPYC).", "Our DFT code, r²SCAN single point, 32 runs (spin-polarised): from 9 s (12 atoms, 300 k-points, light settings) to 88 s (24 atoms, 150 k-points, light settings) on 16 vCPUs, summing to 18 min.", "Our DFT code, r²SCAN relaxation, 4 runs (spin-polarised): from 22 s (12 atoms, 540 k-points, 4 steps) to 2.8 min (24 atoms, 180 k-points, 11 steps) on 16 vCPUs, summing to 4.0 min.", "Our DFT code, r²SCAN single point with band energies (12 atoms, 600 k-points, bands at 244 k-points, spin-polarised): 37 s on 16 vCPUs (AMD EPYC).", "Our DFT code, r²SCAN single point with density of states (12 atoms, 108 k-points, 864-point k-mesh for the density of states, spin-polarised): 18 s on 16 vCPUs (AMD EPYC).", "Our DFT code, r²SCAN+SOC single point with density of states (12 atoms, 108 k-points, 864-point k-mesh for the density of states): 57 s on 16 vCPUs (AMD EPYC).", "Together these used 6.5 vCPU-hours."]}}